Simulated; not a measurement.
{"step": "Ir(CH2CHCH2)(CO)* → Ir(CH2CHCH2)* + CO*", "face": "IrSi(011)", "about": "Part of a network of reactions for the thermal atomic layer deposition of IrSi on itself. The slab was cut from the crystal at rev-vdW-DF2's lattice (a = 5.556, b = 3.295, c = 6.265 Å), and is 7.4 Å thick, with its lowest 50% of atoms held and Si outermost. In rev-vdW-DF2 it had the lowest surface energy, by only 1 to 3%, of 38 endings of 9 low-index faces that aren't polar, each in its smallest cell, at chemical potentials midway between those of the film's equilibria with its two neighbouring solids. In rev-vdW-DF2's tests of this slab with Cl, CO and an adatom, a finer k-mesh than the energies' moved an energy of adsorption by up to 0.03 eV (1.6%), and more held layers by 0.07 eV (4.1%), where the percentages are of those energies' mean size.", "method": "Plane-wave PAW DFT in our DFT code. rev-vdW-DF2 made the structures and vibrations, from starts that learned potentials proposed, and r²SCAN+rVV10, optB88-vdW and RPBE are single points on those structures. optB88-vdW is close kin to rev-vdW-DF2, so their agreement shows little, and RPBE has no dispersion, so it binds large fragments too weakly. A star marks what is adsorbed. Each fragment is alone in its cell on a clean face, where a film that grows is crowded and rough. Energies are electronic, with no zero-point energy unless they say so. The slab is Ir48Si48, with its lowest 48 atoms held, in a cell of 1.57 nm² by 25 Å, with a dipole correction. Its k-mesh is 2×2 shifted for structures and 2×2 shifted for energies, which are extrapolated from a Gaussian smearing of 0.2 eV. Each energy had a search for lower electronic states. rev-vdW-DF2's also tested for a magnet, and the other methods have spin only where it found one. Wavenumbers are with the slab held still, so by the reduced mass the stretch of a bond to one of its atoms is too low, by up to about half where that atom is much the lighter. Reactants and products are each at their lowest found, and apart, from runs that aren't among those timed here. Atoms count as bonded within 1.22 times the sum of their covalent radii plus 0.1 Å, and hollows of different stacking aren't told apart.", "search": "The learned potential PET-MAD began 18 scans and 40 guesses with the bonds half made, and refined the lowest, which it also tried at 24 other places. Another learned potential climbed from 32 copies of the lowest tops. DFT tried 2 of the lowest paths, and a lower one may exist. Moves between sites and conformers are taken to be faster than the step. One calculator jumped between all these structures, which is the likely cause of any warning on its trajectory's energy.", "known_errors": ["Against 15 barriers of small molecules on Ru, Rh, Ir and NiAl, derived from measurements (three are those of functionals that match molecular beams, one of them RPBE), the mean absolute error was 0.41 eV (46% of the mean size) in rev-vdW-DF2, 0.50 (55%) in r²SCAN+rVV10, 0.35 (39%) in optB88-vdW and 0.16 (18%) in RPBE. On average rev-vdW-DF2 put the 7 from the gas 0.56 eV (77%) too low, the 5 splittings on the surface 0.29 eV (31%) too low and the 3 recombinations 0.28 eV (22%) too high. In rev-vdW-DF2, 29 differences between them of over 0.2 eV (0.87 on average) were 58% off, and 86% had the right sign. So rev-vdW-DF2 missed our pass mark (0.2 eV and 25%, with differences under 50% off and 85% right in sign). RPBE met it. Trends between faces are barely tested. No measured case had a halogen, a precursor or a large ligand, or was on Mo or a silicide.", "In all 26 whole reactions that were checked against tabulated enthalpies (of metal halides, carbonyls and RuO₄), all four methods put the way from the gaseous precursor to the film too far uphill, by a mean 1.6 to 1.9 eV a molecule (47% to 57% of the mean size). Their spread doesn't show this error, and how it's shared among the steps is unknown.", "A random 162 steps were searched again on PET-MAD alone, about three times as hard and from another seed. In rev-vdW-DF2 its top was over 0.1 eV lower (about 14% of a typical barrier) in 24, and that much higher in 11. Only 10 of the lower ones were converged saddles that lead to the products, and those were at most 0.5 eV lower.", "As a test of the program alone, VASP made r²SCAN+rVV10 single points on the same structures for 1099 steps of smaller fragments without spin. Its barriers differed from our DFT code's by a mean 0.004 eV (0.6% of their mean size), and by at most 0.03."], "outcome": "The top is a saddle that was converged on DFT's forces, with a negative curvature along its mode. DFT relaxations from its two sides gave the structures before and after it. Those could stop at 0.05 eV/Å, so either may be a shelf and no true minimum.", "top_above_the_reactants_eV": {"rev-vdW-DF2": 0.84, "r²SCAN+rVV10": 0.89, "optB88-vdW": 0.83, "RPBE": 0.56, "range": "0.33 eV, 42% of their mean size (0.06 eV without RPBE)"}, "reaction_energy_eV": {"rev-vdW-DF2": 0.21, "r²SCAN+rVV10": 0.27, "optB88-vdW": 0.25, "RPBE": 0.15, "range": "0.12 eV, 55% of their mean size (0.06 eV without RPBE)", "signs": "agree"}, "rates": {"about": "By transition-state theory, at kT/h over the highest in free energy of the top and the two sides, with no tunnelling, diffusion or count of equivalent paths. Where two fragments meet, a constant is per site, and is to be multiplied by both coverages. The adsorbate's atoms vibrate harmonically on a rigid slab, with imaginary modes and those under 50 cm⁻¹ raised to that, which understates the entropy of what is loosely bound.", "°C": [200, 300, 400], "forward": {"rev-vdW-DF2_zero_point_change_to_the_top_eV": -0.02, "rev-vdW-DF2_prefactor_over_the_top_at_300_°C_per_s": "6.2e+12", "log10_rate_constant_per_s": {"rev-vdW-DF2": [4.0, 5.6, 6.7], "r²SCAN+rVV10": [3.5, 5.2, 6.3], "optB88-vdW": [4.1, 5.7, 6.8], "RPBE": [7.0, 8.0, 8.7], "range": [3.5, 2.8, 2.4], "range_without_RPBE": [0.6, 0.5, 0.5]}}, "backward": {"rev-vdW-DF2_zero_point_change_to_the_top_eV": -0.01, "rev-vdW-DF2_prefactor_over_the_top_at_300_°C_per_s": "8.2e+12", "log10_rate_constant_per_s": {"rev-vdW-DF2": [6.3, 7.5, 8.3], "r²SCAN+rVV10": [6.5, 7.6, 8.4], "optB88-vdW": [6.9, 8.0, 8.7], "RPBE": [8.7, 9.4, 10.0], "range": [2.4, 1.9, 1.7], "range_without_RPBE": [0.6, 0.5, 0.4]}}}, "in_rev-vdW-DF2": {"apart": {"Ir(CH2CHCH2)(CO)*": "Ir to 4 Ir and 2 Si; C to 1 Si", "Ir(CH2CHCH2)*": "Ir to 4 Ir and 2 Si", "CO*": "C to 2 Ir"}, "along_the_path": {"before": {"eV_against_the_top_on_the_structures_mesh": -0.27, "parting_Ir1–C10_Å": 2.06, "bonded": "Ir to 2 Ir and 2 Si; C to 1 Ir"}, "top": {"eV_against_the_top_on_the_structures_mesh": 0.0, "parting_Ir1–C10_Å": 2.78, "bonded": "Ir to 2 Ir and 2 Si; C to 1 Ir"}, "after": {"eV_against_the_top_on_the_structures_mesh": -0.04, "parting_Ir1–C10_Å": 3.15, "bonded": "Ir to 2 Ir and 2 Si; C to 1 Ir"}}, "at_the_top": {"bonds_to_the_slab_Å": {"Ir1–Si(s)": [2.37, 2.39], "Ir1–Ir(s)": [2.75, 2.82], "C10–Ir(s)": [1.91]}, "own_bonds_Å": {"Ir1–C2": 2.14, "Ir1–C5": 2.12, "C2–C5": 1.43, "Ir1–C7": 2.17, "C5–C7": 1.43, "C10–O11": 1.16}, "bader_charge_e": -0.6, "bader_charges_e": {"Ir1": -0.32, "C2": -0.11, "C5": -0.08, "C7": -0.12, "C10": 0.93, "O11": -1.12}, "work_function_eV": {"clean": 4.95, "with_it": 4.64}, "d_band_centre_of_the_bonded_atoms_when_clean_eV": -2.11, "largest_move_of_a_slab_atom_Å": 0.31, "wavenumbers_cm-1": "49i 50 61 71 77 122 132 142 323 347 393 415 430 444 520 721 761 887 907 926 944 994 1184 1190 1372 1441 1456 1949 3005 3019 3047 3099 3111", "structure_Å": "Ir1 0.00 0.00 1.65; C2 1.49 -1.03 2.80; H3 1.11 -2.05 2.92; H4 2.53 -0.96 2.49; C5 0.92 0.04 3.57; H6 1.52 0.94 3.74; C7 -0.49 0.09 3.77; H8 -1.06 -0.83 3.95; H9 -0.94 0.99 4.18; C10 -2.62 0.90 1.41; O11 -3.22 1.05 2.39; Ir(s) 0.78 -0.33 -1.04; Ir(s) -1.79 0.73 -0.30; Si(s) 0.34 1.82 0.17; Si(s) -0.95 -1.58 0.14"}}, "run_times": ["a search for a fragment's poses with the learned potential PET-MAD (107 atoms): 787 s on 16 vCPUs (AMD EPYC).", "a search for a step's saddles with the learned potential PET-MAD (107 atoms): 1,149 s on 16 vCPUs (AMD EPYC).", "rev-vdW-DF2 search for a saddle and its ends in our DFT code, with the learned potential PET-MAD choosing the steps (107 atoms): 905 s on 16 vCPUs (AMD EPYC).", "rev-vdW-DF2 relaxation of a slab in our DFT code (96 atoms): 55 s on 16 vCPUs (AMD EPYC).", "rev-vdW-DF2 single point on a slab in our DFT code, with a search for lower electronic states, 3 runs (96 to 107 atoms): 29 to 467 s each on 16 vCPUs (AMD EPYC).", "r²SCAN+rVV10 single point on a slab in our DFT code, with a search for lower electronic states, 2 runs (96 to 107 atoms): 116 to 476 s each on 16 vCPUs (AMD EPYC, Intel Xeon).", "optB88-vdW single point on a slab in our DFT code, with a search for lower electronic states, 2 runs (96 to 107 atoms): 31 to 125 s each on 16 vCPUs (AMD EPYC, Intel Xeon).", "RPBE single point on a slab in our DFT code, with a search for lower electronic states, 2 runs (96 to 107 atoms): 21 to 43 s each on 16 vCPUs (AMD EPYC).", "searches for saddles and their ends with a learned potential, and not DFT (107 atoms): 26 s on one shared H100.", "rev-vdW-DF2 force constants of an adsorbate by finite differences in our DFT code, 2 runs (107 atoms): 890 to 916 s each on 16 vCPUs (AMD EPYC, Intel Xeon)."]}